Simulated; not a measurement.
{"material": "amorphous SiO₂/largely crystalline HfO₂ with an oxide layer of 75% Ta and 25% Pr", "family": "dipole layers between amorphous silica and largely crystalline hafnia", "design": {"dopant": "Pr", "codopant": "Ta", "share": 75}, "added_cations_1e14_per_cm2": {"Pr": 1.81, "Ta": 5.44}, "method": "Learned potentials made this structure. NEP89 quenched the two films, and PET-MAD relaxed them, and then, with every mass set to 25 u, melted the middle of the stack at 5000 K, held it at 3200 K for 4.5 ps, cooled it to 1400 K in 9 ps and then to 100 K, and relaxed it. r²SCAN in our DFT code at 500 eV (PAW, Γ point, dipole correction) then relaxed it for up to 12 steps, towards 0.12 eV/Å. Atoms tagged 0 stayed where the potentials put them, and those tagged 2 moved as one body. The undoped stacks' and crystalline oxides' values were calculated beforehand in our DFT code, with the same PAW files. A threshold shift is the vacuum step of a blank, which is the same stack with a layer of HfO₂, less this stack's. The learned potential is poor for open 4f shells, so it melted La in place of Pr, and only the DFT relaxation tells the two apart. There Pr is trivalent, with its 4f electrons held in the core, so their levels are left out of the gap.", "check_against_measurements": "This method missed its check: for six elements, differences between mean shifts were 0.32 V off, where 0.25 was allowed and predicting no change gives 0.44. That supports a large change's direction, and not its size. The other quantities are unchecked. No measured shift was compared for Pr.", "limits": "There is no silicon channel, gate metal or fixed charge, and the layer was put at the interface by hand. The potentials have no explicit long-range electrostatics. PET-MAD's energies favour large dipoles more than r²SCAN's do, so it probably exaggerates differences between layers. The slab's free faces can set its gap. The melt's height is fixed by an assumed volume for each oxide, which the added thickness mostly repeats.", "note": "This is one small glass. Its step scatters from glass to glass by 0.6 to 1.2 V, depending on the layer, so only the mean of many is a prediction. A state's shares are as our DFT code divides it among the atoms, and another division would give other shares.", "caution": "Some of these results are doubtful; see the notes after them.", "zero_of_the_shifts": "The blank only adds HfO₂ to HfO₂, which should shift nothing, yet its vacuum step lies 0.26 ± 0.05 V from that of the stack with no layer, for an unknown cause. So the zero of these shifts is unsure by about that much, and those from the blank were mostly more negative than the measured ones. This layer's mean shift is negative from the blank and positive from the stack with no layer, so the calculation doesn't show which way it moves a threshold.", "threshold_shift_of_all_cells_V": {"mean": -0.26, "standard_error": 0.074, "cells": 127, "mean_from_the_stack_with_no_layer": 0.009}, "r2SCAN": {"vacuum_step_hafnia_less_silica_eV": -1.401, "slab_gap_eV": 3.954, "highest_filled_state_shares": {"O": 0.95, "Si": 0.01, "Hf": 0.02, "Ta": 0.01, "Pr": 0.01}, "lowest_empty_state_shares": {"O": 0.37, "Si": 0.0, "Hf": 0.14, "Ta": 0.49, "Pr": 0.01}, "threshold_shift_V": -0.494, "largest_force_left_eV_per_angstrom": 1.16, "dopants": {"Pr": {"effective_coordination_number": 6.59, "oxygen_bond_angstrom": 2.459, "share_of_its_oxygens_on_Si": 0.15, "share_of_its_oxygens_on_Hf": 0.54}, "Ta": {"effective_coordination_number": 5.16, "oxygen_bond_angstrom": 1.939, "share_of_its_oxygens_on_Si": 0.3, "share_of_its_oxygens_on_Hf": 0.48}}, "Si_O_Si_bridges": 43, "oxygens_on_one_Si": 10, "O_O_bonds": 0}, "structure_from_the_learned_potentials": {"cell_angstrom": [10.5, 10.5, 30.0], "elements": "O O O O Si Si O Si Si Si Si O O Si O O O O Si O O O Si O O O Si Si O Si Si Si Si O O O O Si O O O Si O Si O O O O Si O O O O O O Si Si O Si O O O O O Si O O O O Si O O Hf O O O O O O O O O O O O O O Hf O Hf O Hf O O Hf O O O O O Hf Hf O Hf O O O O O Hf O Hf Hf Hf O Hf O Hf O Hf O O O O O O Hf Hf Hf O Hf O O O Hf Hf Hf O O O O Hf Hf O O O Ta O O O O O O Ta O Ta Pr O Ta O Ta O Pr Ta O O O O O O", "tags": "11100110101111110100100100100100010101110111101110000011010011101010010111211112112221122211221212112121222222211222121212121112221211212112111211111111111111111111111111", "positions_angstrom": [[1.594, 2.936, 10.606], [9.736, 9.503, 15.089], [2.677, 9.278, 17.079], [1.158, 9.436, 7.408], [10.282, 9.322, 8.214], [5.671, 4.957, 12.495], [3.835, 9.153, 12.756], [3.871, 9.848, 6.722], [1.522, 1.454, 11.192], [7.702, 5.45, 6.673], [3.685, 0.288, 9.527], [4.428, 7.492, 10.937], [1.72, 5.247, 11.503], [8.738, 9.129, 13.835], [4.092, 5.211, 12.732], [2.312, 9.717, 14.496], [6.388, 6.367, 6.474], [1.317, 9.15, 12.021], [8.786, 3.986, 9.066], [4.925, 8.612, 6.552], [10.259, 4.512, 9.592], [4.45, 1.598, 9.043], [5.206, 7.167, 7.235], [0.014, 0.866, 11.375], [5.641, 7.363, 8.8], [8.546, 9.056, 5.634], [1.855, 6.465, 15.617], [4.771, 2.083, 7.53], [7.656, 3.997, 5.939], [1.324, 4.468, 10.11], [1.164, 9.407, 5.796], [3.706, 4.853, 8.13], [9.131, 0.048, 6.037], [4.705, 5.043, 9.415], [3.899, 6.18, 7.194], [7.911, 3.422, 10.267], [9.299, 10.493, 7.666], [7.447, 2.835, 11.676], [6.271, 5.869, 11.259], [6.365, 9.204, 12.108], [9.624, 7.906, 7.753], [10.447, 9.718, 11.353], [1.822, 6.008, 14.049], [6.715, 0.188, 12.701], [4.686, 10.134, 10.557], [0.422, 7.996, 5.388], [2.201, 0.556, 10.039], [5.98, 3.416, 12.07], [5.298, 6.416, 10.076], [3.931, 3.467, 7.298], [6.352, 2.299, 7.398], [4.395, 0.877, 6.487], [0.125, 0.099, 5.33], [2.744, 9.601, 5.537], [9.285, 9.145, 12.298], [2.431, 9.891, 12.928], [9.46, 7.758, 6.118], [7.807, 0.005, 13.895], [7.792, 2.586, 6.744], [8.871, 6.288, 5.897], [8.54, 3.351, 12.78], [7.3, 1.225, 11.612], [6.596, 5.223, 13.813], [8.246, 1.367, 5.755], [4.859, 8.905, 11.566], [8.867, 2.793, 7.955], [2.341, 1.0, 12.545], [2.251, 5.004, 8.829], [7.91, 5.144, 8.279], [2.477, 4.986, 12.963], [3.472, 9.816, 8.31], [10.339, 9.265, 9.817], [1.909, 2.663, 19.096], [3.039, 9.435, 20.864], [1.386, 9.5, 24.667], [1.297, 5.508, 16.827], [0.538, 7.634, 18.937], [7.98, 7.826, 14.27], [3.417, 1.577, 15.458], [6.628, 6.002, 24.67], [5.609, 9.593, 20.944], [3.064, 4.349, 19.069], [1.7, 7.75, 22.85], [9.443, 9.505, 24.617], [9.44, 6.009, 24.624], [6.23, 6.598, 17.332], [0.036, 3.537, 15.151], [5.48, 0.752, 24.238], [4.23, 4.259, 22.657], [8.072, 6.005, 23.148], [8.92, 5.626, 17.756], [4.5, 7.887, 20.515], [4.23, 0.752, 22.652], [6.956, 4.254, 22.854], [7.152, 5.77, 18.965], [6.955, 0.753, 22.854], [5.602, 6.142, 20.336], [4.186, 6.012, 24.615], [9.295, 5.593, 15.317], [1.806, 2.925, 17.057], [5.484, 4.254, 24.242], [4.314, 0.702, 20.539], [6.954, 7.754, 22.856], [4.45, 4.347, 20.534], [1.703, 0.752, 22.85], [9.482, 0.754, 22.664], [9.442, 2.503, 24.619], [6.629, 9.504, 24.67], [1.701, 4.256, 22.844], [2.818, 9.501, 23.134], [4.187, 9.505, 24.607], [9.638, 0.727, 20.603], [1.832, 9.342, 18.994], [0.238, 0.752, 24.245], [9.482, 4.256, 22.665], [5.48, 7.753, 24.242], [7.782, 3.278, 15.643], [0.238, 4.253, 24.245], [8.365, 5.931, 20.93], [0.236, 7.751, 24.248], [0.325, 9.637, 20.431], [1.384, 5.998, 24.668], [8.347, 9.526, 20.978], [1.385, 2.506, 24.661], [8.234, 0.975, 19.135], [8.331, 2.457, 21.123], [7.045, 9.642, 19.221], [2.821, 6.004, 23.137], [8.07, 9.504, 23.146], [4.188, 2.504, 24.606], [9.686, 4.26, 20.568], [6.629, 2.503, 24.666], [5.803, 3.952, 18.977], [9.67, 2.697, 17.535], [8.072, 2.503, 23.144], [9.629, 7.721, 20.485], [2.819, 2.505, 23.132], [3.131, 2.561, 20.914], [5.75, 0.966, 19.083], [9.483, 7.75, 22.664], [0.354, 2.347, 20.399], [1.761, 6.006, 19.341], [4.599, 7.818, 17.052], [4.23, 7.752, 22.654], [0.37, 5.99, 20.834], [0.495, 4.378, 18.917], [1.708, 2.53, 15.235], [5.1, 9.211, 15.75], [0.355, 10.146, 17.665], [7.687, 9.623, 17.33], [0.826, 7.726, 15.779], [6.211, 1.299, 16.242], [5.653, 2.534, 21.077], [4.946, 0.521, 15.281], [8.045, 7.735, 19.174], [8.23, 4.406, 14.365], [8.552, 7.626, 16.491], [8.153, 3.953, 19.287], [10.146, 4.366, 16.939], [2.295, 3.522, 13.641], [6.894, 2.473, 19.675], [5.314, 8.672, 18.751], [8.618, 1.034, 16.37], [1.121, 9.623, 15.984], [3.143, 7.538, 18.896], [3.095, 6.025, 21.006], [0.684, 0.988, 15.289], [3.392, 6.692, 15.989], [5.43, 0.805, 13.467], [2.733, 0.782, 19.094]]}, "structure_after_r2SCAN": {"cell_angstrom": [10.5, 10.5, 30.0], "elements": "O O O O Si Si O Si Si Si Si O O Si O O O O Si O O O Si O O O Si Si O Si Si Si Si O O O O Si O O O Si O Si O O O O Si O O O O O O Si Si O Si O O O O O Si O O O O Si O O Hf O O O O O O O O O O O O O O Hf O Hf O Hf O O Hf O O O O O Hf Hf O Hf O O O O O Hf O Hf Hf Hf O Hf O Hf O Hf O O O O O O Hf Hf Hf O Hf O O O Hf Hf Hf O O O O Hf Hf O O O Ta O O O O O O Ta O Ta Pr O Ta O Ta O Pr Ta O O O O O O", "tags": "11100110101111110100100100100100010101110111101110000011010011101010010111211112112221122211221212112121222222211222121212121112221211212112111211111111111111111111111111", "positions_angstrom": [[1.505, 3.089, 10.687], [9.279, 9.8, 15.035], [2.184, 9.6, 17.025], [1.158, 9.436, 7.408], [10.282, 9.322, 8.214], [5.478, 5.072, 12.526], [3.513, 9.015, 12.82], [3.871, 9.848, 6.722], [1.372, 1.544, 11.017], [7.702, 5.45, 6.673], [3.469, 0.398, 9.45], [4.158, 7.551, 10.79], [1.607, 5.454, 11.422], [8.344, 9.407, 13.731], [3.901, 5.323, 12.794], [2.11, 10.157, 14.469], [6.388, 6.367, 6.474], [1.044, 9.237, 12.107], [8.786, 3.986, 9.066], [4.925, 8.612, 6.552], [10.233, 4.577, 9.534], [4.45, 1.598, 9.043], [5.206, 7.167, 7.235], [-0.134, 0.964, 11.241], [5.641, 7.363, 8.8], [8.546, 9.056, 5.634], [1.416, 6.71, 15.504], [4.771, 2.083, 7.53], [7.656, 3.997, 5.939], [1.273, 4.57, 10.084], [1.164, 9.407, 5.796], [3.706, 4.853, 8.13], [9.131, 0.048, 6.037], [4.687, 5.072, 9.428], [3.899, 6.18, 7.194], [7.914, 3.516, 10.319], [9.299, 10.493, 7.666], [7.228, 2.937, 11.641], [6.08, 6.072, 11.365], [6.006, 9.346, 11.943], [9.624, 7.906, 7.753], [10.246, 9.825, 11.33], [1.573, 6.168, 13.981], [6.303, 0.343, 12.532], [4.058, 10.21, 10.716], [0.422, 7.996, 5.388], [1.951, 0.844, 9.676], [5.767, 3.586, 11.942], [5.178, 6.491, 10.081], [3.931, 3.467, 7.298], [6.352, 2.299, 7.398], [4.395, 0.877, 6.487], [0.125, 0.099, 5.33], [2.744, 9.601, 5.537], [9.005, 9.374, 12.24], [2.238, 9.994, 12.892], [9.46, 7.758, 6.118], [7.41, 0.264, 13.72], [7.792, 2.586, 6.744], [8.871, 6.288, 5.897], [8.195, 3.303, 12.912], [6.912, 1.356, 11.433], [6.397, 5.208, 13.868], [8.246, 1.367, 5.755], [4.485, 8.925, 11.554], [8.867, 2.793, 7.955], [2.236, 1.028, 12.295], [2.251, 5.004, 8.829], [7.91, 5.144, 8.279], [2.265, 5.164, 12.908], [3.472, 9.816, 8.31], [10.273, 9.27, 9.821], [1.17, 3.07, 18.901], [2.374, 9.866, 20.795], [0.698, 9.927, 24.604], [0.606, 5.882, 16.676], [-0.078, 8.047, 18.912], [7.504, 8.136, 14.117], [3.104, 1.964, 15.39], [5.941, 6.428, 24.606], [4.944, 10.044, 20.889], [2.373, 4.763, 19.04], [1.013, 8.176, 22.787], [8.756, 9.932, 24.554], [8.752, 6.436, 24.561], [5.674, 7.03, 17.264], [-0.389, 3.846, 15.094], [4.793, 1.179, 24.175], [3.543, 4.686, 22.594], [7.385, 6.432, 23.084], [8.308, 6.027, 17.62], [3.874, 8.321, 20.477], [3.543, 1.179, 22.589], [6.268, 4.681, 22.791], [6.529, 6.153, 18.908], [6.267, 1.18, 22.79], [4.936, 6.557, 20.249], [3.499, 6.439, 24.552], [8.91, 6.002, 15.114], [1.618, 3.417, 16.923], [4.797, 4.68, 24.178], [3.638, 1.148, 20.458], [6.267, 8.18, 22.793], [3.77, 4.745, 20.468], [1.016, 1.179, 22.786], [8.795, 1.18, 22.6], [8.755, 2.93, 24.555], [5.942, 9.93, 24.606], [1.013, 4.683, 22.781], [2.131, 9.928, 23.07], [3.5, 9.931, 24.544], [8.99, 1.193, 20.552], [1.209, 9.749, 18.899], [-0.45, 1.178, 24.181], [8.794, 4.683, 22.601], [4.792, 8.18, 24.179], [7.818, 3.751, 16.117], [-0.449, 4.679, 24.182], [7.679, 6.296, 20.843], [-0.452, 8.177, 24.185], [-0.353, 10.111, 20.281], [0.697, 6.425, 24.605], [7.689, 9.973, 20.911], [0.698, 2.932, 24.598], [7.639, 1.426, 19.028], [7.616, 2.893, 21.052], [6.445, 10.052, 19.151], [2.133, 6.43, 23.073], [7.383, 9.93, 23.083], [3.5, 2.931, 24.543], [9.035, 4.679, 20.512], [5.941, 2.93, 24.602], [5.179, 4.394, 18.927], [9.774, 2.88, 17.682], [7.385, 2.93, 23.081], [8.99, 8.163, 20.416], [2.132, 2.932, 23.068], [2.438, 2.967, 20.839], [5.12, 1.37, 18.982], [8.795, 8.177, 22.6], [-0.325, 2.824, 20.39], [1.14, 6.446, 19.359], [3.977, 8.234, 17.028], [3.542, 8.179, 22.591], [-0.303, 6.42, 20.82], [-0.15, 4.89, 18.864], [1.366, 2.869, 15.184], [4.665, 9.597, 15.774], [-0.158, 10.429, 17.464], [7.213, 9.993, 17.32], [0.534, 8.068, 15.417], [5.998, 1.67, 15.878], [4.967, 2.939, 20.971], [4.589, 0.864, 15.134], [7.415, 8.124, 19.146], [8.082, 4.51, 14.448], [7.776, 7.926, 16.343], [7.589, 4.298, 19.108], [9.556, 4.704, 16.931], [1.939, 3.702, 13.529], [6.24, 2.888, 19.574], [4.737, 9.048, 18.715], [8.38, 1.303, 16.481], [0.721, 9.922, 15.801], [2.524, 7.954, 18.875], [2.444, 6.445, 20.974], [0.327, 1.313, 15.244], [2.901, 6.895, 16.077], [4.975, 0.915, 13.276], [2.052, 1.205, 19.001]]}, "notes_on_the_results": {"known_limit": "Where our DFT code holds a lanthanide's 4f shell in the core, it uses pslibrary's PAW files with an added f projector. That projector was set by agreement with VASP, so a repeat in VASP isn't wholly independent. "}, "run_times": ["melt and quench of 2 cells with the learned potential PET-MAD, 64 runs (170 atoms): 3,091 to 5,997 s each on 4 vCPUs (AMD EPYC, Intel Xeon).", "r²SCAN relaxation in our DFT code, 128 runs (170 atoms): 136 to 836 s each on 16 vCPUs (AMD EPYC, Intel Xeon).", "HSE06 single point in our DFT code, 4 runs (170 atoms): 491 to 578 s each on 16 vCPUs (AMD EPYC)."]}